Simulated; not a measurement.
{"formula": "Hf4AlSn", "space_group": "I422", "property": "optical response and colour of a metal", "method": {"name": "r²SCAN", "program": "dft", "known_error": "In our tests on 21 metals, its reflectance near 633 nm missed the measured one by 4 percentage points in the median, but by 19 to 28 in copper, TiN and AuAl₂, and in an earlier test by 38 in VN."}, "notes": ["The spectrum is that of independent particles, without local fields or spin–orbit coupling. The free electrons' damping isn't calculated, but taken as 0.1 eV. The transitions between bands are smeared by 0.1 eV, and their lifetimes, which would smooth peaks and dips, are left out.", "A reflectance is a flat surface's at normal incidence, and the colour is that of its mirror reflection in daylight. They and ε are means over polarisations. The film is free-standing and has that mean ε, and the sunlight is AM1.5G. The sphere is far smaller than the wavelength, and a value for a range is a mean over photon energy. The dip is the lowest clear local minimum from 390 to 750 nm, and its place is only rough.", "The lowest plasmon is taken as the first energy at which ε₁ rises through zero with an ε₂ under 2, or under 5 if that zero is sharp. The strongest peak of energy loss can lie far higher. Over 8 eV ε₁ often grazes zero, so the plasmon can be many eV wide, and another zero could have counted. Its energy hasn't been tested against measurement."], "values": {"unscreened_plasma_energy_of_free_electrons_eV": 3.39, "least_unscreened_plasma_energy_over_polarisations_eV": 2.8, "polarisation_of_plasmon_and_onset": "along c", "lowest_plasmon_eV": 16.15, "interband_onset_eV": null, "reflectance_percent": {"450 nm": 49, "550 nm": 45, "633 nm": 45, "650 nm": 45}, "permittivity_at_633_nm": {"ε1": 5.3, "ε2": 15}, "dip_in_reflectance": {"wavelength_nm": 560, "reflectance_percent": 45}, "interband_ε2": {"0.5 eV": 44, "0.75 eV": 27, "1 eV": 26, "1.25 eV": 22, "1.5 eV": 17, "2 eV": 15, "3 eV": 14, "5 eV": 7.3}, "colour_CIELAB": {"L*": 73, "a*": 2, "b*": -4, "C*": 4}, "sunlight_absorbed_by_an_opaque_piece_percent": 48, "daylight_through_a_10_nm_film_percent": 28, "width_of_hyperbolic_range_eV": 0.0, "absorption_of_a_small_sphere_in_water_um2_per_um3": {"400 to 700 nm": 14, "700 to 1350 nm": 6.4}, "mean_interband_ε2_from_800_to_2500_nm": 25}, "structure": {"cell": {"a": 6.858, "c": 5.391}, "sites": [["Hf", "8j", 0.1505, 0.6505, 0.25], ["Al", "2a", 0, 0, 0], ["Sn", "2b", 0, 0, 0.5]], "relaxed_in": "r²SCAN", "starting_structure": "a guess, made by putting other elements into a known structure and scaling its cell"}, "ground_state": {"method": "r²SCAN", "program": "dft", "energy_above_hull_meV_per_atom": 29, "magnetic_order": "none"}, "notes_on_the_results": {"notes": ["The free electrons' plasma energy is 3.39 eV (2.8 across c and 4.3 along c). The plasmon is given for light polarised along c, where the crystal conducts best. That polarisation's ε₁ first rises through zero at 1.95 eV, but with an ε₂ of 12 that is too damped to count as a plasmon. The lowest zero that is sharp, or has little loss, is the plasmon at 16.15 eV.", "Up to 8 eV, the mean ε₂ of the transitions between bands has a local peak of 12 at 6.1 eV. For light polarised along c, the ε₂ of the transitions between bands is already over 1 at 0.3 eV, the lowest energy that is looked at, so no onset is given. A clear window, in which it stays under 1 just above the plasmon, is looked for only where the plasmon lies under 5 eV.", "The absorption of a small sphere of it in water has no strong, clear peak between 0.5 and 5 eV, but rises to 43 μm² per μm³ by 5 eV. The sphere's plasmon needs ε₁ near −3.5 and a small ε₂.", "From 0.62 eV to 1.94 eV, ε₁ is negative for one polarisation and positive for another, and that is the widest of several such stretches. But to count as hyperbolic it has to be larger in size than ε₂ in both, and no such range is 0.05 eV wide. Within that stretch it comes nearest at 1.44 eV, where ε is 7.3 + 19i across c and −9.4 + 15i along c."]}, "run_times": {"this_property": ["r²SCAN single point with independent-particle optics (6 atoms, 8×8×8 k-mesh, 118 bands, k·p interpolation between the k-points): 85 s on 4 vCPUs (AMD EPYC)."]}}